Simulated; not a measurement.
{"formula": "Cs2Mn3Te4", "space_group": "Ibam", "property": "electronic permittivity and Born charges", "method": {"name": "HSE06 perturbation theory, with the ions held, on the structure from r²SCAN+rVV10, in its magnetic order", "program": "dft", "known_error": "In our tests of HSE06 on 15 magnetic insulators, beside four in which it gave no value or didn't finish, the electronic permittivity was typically 6% from the measured one, and no crystal's mean error was much over 10%, except in two compounds of Eu, whose values were 20 and 51% too high."}, "notes": ["The indices and the reflectance, at normal incidence, hold well below the gap and above the vibrations, and the polarisability is by Clausius and Mossotti's relation. A single permittivity is a mean over directions, and the single index and the reflectance follow from the mean electronic permittivity. The principal indices are listed lowest first, and the birefringence is their spread.", "Tensors have x along a and y in the plane of a and b, and a Born tensor is that of the atom at its site's listed position, with a row for each direction of the field. An element's sites are numbered in the structure's order.", "The structure's stability wasn't tested in HSE06.", "The values leave out spin–orbit coupling.", "The remaining notes are on the crystal's structure and ground state.", "Without a U, the gap in r²SCAN+rVV10 of a compound with moments on an open d shell can be several times too narrow.", "With spin–orbit coupling a gap in r²SCAN+rVV10 is usually too narrow, so it needn't be nearer the real one than the gap without.", "r²SCAN+rVV10 can choose the wrong magnetic order, or give one to a crystal that really has none."], "caution": "Some of these results are doubtful; see the notes after them.", "values": {"electronic_permittivity": 5.13, "refractive_index": 2.27, "principal_refractive_indices": [2.178, 2.307, 2.308], "birefringence": 0.131, "reflectance_below_the_gap": 0.15, "electronic_polarisability_Å3_per_formula_unit": 43.2, "electronic_permittivity_tensor": [[5.32, 0, 0], [0, 5.33, 0], [0, 0, 4.74]], "born_charges_e": [{"site": "Cs", "mean": 1.44, "tensor": [[1.28, 0.13, 0], [0.01, 1.27, 0], [0, 0, 1.77]]}, {"site": "Mn1", "mean": 1.58, "tensor": [[1.49, 0, 0], [0, 2.39, 0], [0, 0, 0.86]]}, {"site": "Mn2", "mean": 1.42, "tensor": [[1.91, 0, 0.35], [0, 1.46, 0], [0.02, 0, 0.9]]}, {"site": "Te", "mean": -1.83, "tensor": [[-1.96, -0.36, 0.18], [-0.37, -1.97, -0.29], [0.23, -0.27, -1.55]]}]}, "structure": {"cell": {"a": 6.39, "b": 12.702, "c": 15.402}, "sites": [["Cs", "8j", 0.2381, 0.3772, 0], ["Mn", "4a", 0, 0, 0.25], ["Mn", "8g", 0, 0.2552, 0.25], ["Te", "16k", 0.2376, 0.1286, 0.148]], "relaxed_in": "r²SCAN+rVV10", "starting_structure": "a measured one from the Crystallography Open Database"}, "ground_state": {"method": "r²SCAN+rVV10", "program": "dft", "energy_above_hull_meV_per_atom": 0, "magnetic_order": "antiferromagnetic"}, "notes_on_the_results": {"notes": ["Those differ slightly, which adds to the error of any difference between the runs, and can by itself fail a check.", "The field's k-mesh was a little too coarse. So HSE06's response is corrected by half of the change that PBEsol+U shows from that mesh to a converged one, since HSE06's electronic permittivity changed by about that share in our tests. Uncorrected, the mean electronic permittivity is 5.06."]}, "run_times": {"this_property": ["HSE06 single point (18 atoms, 16 k-points, spin-polarised): 81 s on 16 vCPUs (AMD EPYC).", "HSE06 DFPT permittivity and Born charges with their ground state (18 atoms, 16 k-points, spin-polarised): 75 min on 32 vCPUs (AMD EPYC).", "PBEsol+U single point (18 atoms, 24 k-points, spin-polarised): 31 s on 4 vCPUs (AMD EPYC).", "PBEsol+U single point (18 atoms, 72 k-points, spin-polarised): 17 s on 16 vCPUs (AMD EPYC).", "PBEsol+U single point with band energies, 3 runs (18 atoms, 72 k-points, spin-polarised): from 25 s (bands at 8 k-points) to 46 s (bands at 31 k-points) on 16 vCPUs (AMD EPYC), summing to 1.8 min.", "PBEsol+U DFPT permittivity and Born charges with their ground state (18 atoms, 16 k-points, spin-polarised): 5.7 min on 16 vCPUs (AMD EPYC).", "PBEsol+U DFPT permittivity and Born charges with their ground state (18 atoms, 45 k-points, further k-points of its own for the field's response, spin-polarised): 1.9 min on 16 vCPUs (AMD EPYC).", "Together these used 43 vCPU-hours."]}}